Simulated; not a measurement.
{"formula": "Y12Co5Al", "space_group": "Immm", "property": "orbital make-up of the electronic states", "method": {"name": "r²SCAN, with Löwdin's projections of the states", "program": "our DFT code", "known_error": "In our tests on 61 crystals, our DFT code and VASP agreed within 0.05 eV on a centre and 1 point on a share nine times in ten, but another choice of orbitals often changes a share by 10 to 60% of itself, and typically moves a centre by 0.1 eV, or by 0.3 for an early metal's d and 0.7 for a metal's p."}, "notes": ["Our DFT code projects the states on free atoms' orbitals, made orthogonal by Löwdin's method, and our own script averages over energy, so counts and shares are approximate.", "A shell's centre is the mean energy of the middle 80% of its filled states, over all its element's atoms, and its marks are the means around their 10% and 90% points. Its count includes its share of the bonds, so a formally empty shell has one too.", "Energies are from the Fermi level, and states are counted down to −12 eV, or −17 for Y 4d and Al 3p. A shell may have gaps between its marks, so its centre is a mean and needn't be a level. Weight in a distant band can pull a mark far out, and the centre too.", "Densities of states are of both spins, and are converged to about 5%, except beside narrow peaks and in dips. Those at the Fermi level are averaged over about 0.1 eV, so beside a steep edge they take in its tail.", "The rest of the states lies in shells that aren't named, such as most elements' outer s, or in no orbital, as between the atoms. Most metals' empty p shells aren't projected on, so their neighbours' counts and shares take in part of that weight.", "The d shell of Y is wide enough to take in part of the neighbours' states, so its weight in the filled states and at the Fermi level can be too high.", "The remaining notes are on the crystal's structure and ground state.", "r²SCAN can give a metal moments that are too large, or that the real one lacks, and can choose the wrong order."], "structure": {"cell": {"a": 9.521, "b": 9.422, "c": 9.897}, "sites": [["Y", "8l", 0, 0.2994, 0.3172], ["Y", "8m", 0.195, 0, 0.2172], ["Y", "8n", 0.1833, 0.2872, 0], ["Co", "2a", 0, 0, 0], ["Co", "4e", 0.3819, 0, 0], ["Co", "4j", 0.5, 0, 0.3912], ["Al", "2c", 0.5, 0.5, 0]], "relaxed_in": "r²SCAN", "starting_structure": "a calculated one from the Alexandria database"}, "values": {"filled_shells": {"Y 4d": {"electrons_per_atom": 2.1, "centre_eV": -1.43, "lower_mark_eV": -3.1, "upper_mark_eV": -0.3}, "Co 3d": {"electrons_per_atom": 7.9, "centre_eV": -1.91, "lower_mark_eV": -3.1, "upper_mark_eV": -0.8}, "Al 3p": {"electrons_per_atom": 2.7, "centre_eV": -1.39, "lower_mark_eV": -2.9, "upper_mark_eV": -0.4}}, "states_at_the_fermi_level_per_eV_per_atom": 0.66, "mean_states_per_eV_per_atom_in_ranges_from_the_fermi_level": {"−1.5 to 0 eV": 1.15, "−0.3 to 0 eV": 0.68, "0 to 0.3 eV": 0.7, "0 to 1.5 eV": 1.1}, "shares_at_the_fermi_level_percent": {"Y 4d": 61, "Co 3d": 18, "Al 3p": 3, "the rest": 17}, "states_at_the_fermi_level_per_eV_per_atom_of_its_element": {"Y 4d": 0.6, "Co 3d": 0.44, "Al 3p": 0.4}}, "ground_state": {"method": "r²SCAN", "program": "our DFT code", "energy_above_hull_meV_per_atom": 0, "magnetic_order": "antiferromagnetic"}, "notes_on_the_results": {"notes": ["Within 1.5 eV of the Fermi level the density of states, per eV and atom and averaged over about 0.1 eV, is highest (1.59) at −1.20 eV. It stays above half of that from −2.98 to −0.28 eV, which reaches beyond those 1.5 eV. Within 1.5 eV of the Fermi level it is lowest (0.58) at +0.45 eV."]}, "run_times": {"this_property": ["Our DFT code, r²SCAN single point with density of states (36 atoms, 4×4×4 k-mesh, 7×7×7 k-mesh for the density of states, spin-polarised): 13 min on 16 vCPUs (AMD EPYC)."]}}